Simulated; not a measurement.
{"step": "HI* → H* + I*", "face": "NbSi₂(10-12)", "about": "Part of a network of reactions for the thermal atomic layer deposition of NbSi2 on itself. The slab was cut from the crystal at rev-vdW-DF2's lattice (a = 4.810, c = 6.607 Å), and is 7.6 Å thick, with its lowest 52% of atoms held and Si outermost. In rev-vdW-DF2 it had the lowest surface energy, by only 1 to 3%, of 24 endings of 6 low-index faces that aren't polar, each in its smallest cell, at chemical potentials midway between those of the film's equilibria with its two neighbouring solids. In rev-vdW-DF2's tests of this slab with Cl, CO and an adatom, a finer k-mesh than the energies' moved an energy of adsorption by up to 0.006 eV (0.5%), a wider cell (where the site was the same) by 0.01 eV (1.0%), and more held layers by 0.03 eV (2.5%), where the percentages are of those energies' mean size.", "method": "Plane-wave PAW DFT in our DFT code. rev-vdW-DF2 made the structures and vibrations, from starts that learned potentials proposed, and r²SCAN+rVV10, optB88-vdW and RPBE are single points on those structures. optB88-vdW is close kin to rev-vdW-DF2, so their agreement shows little, and RPBE has no dispersion, so it binds large fragments too weakly. A star marks what is adsorbed. Each fragment is alone in its cell on a clean face, where a film that grows is crowded and rough. Energies are electronic, with no zero-point energy unless they say so. The slab is Nb27Si60, with its lowest 45 atoms held, in a cell of 1.53 nm² by 25 Å, with a dipole correction. Its k-mesh is 2×2 shifted for structures and 3×3 shifted for energies, which are extrapolated from a Gaussian smearing of 0.2 eV. Each energy had a search for lower electronic states. rev-vdW-DF2's also tested for a magnet, and the other methods have spin only where it found one. Wavenumbers are with the slab held still, so by the reduced mass the stretch of a bond to one of its atoms is too low, by up to about half where that atom is much the lighter. Reactants and products are each at their lowest found, and apart, from runs that aren't among those timed here. Free molecules and solids were relaxed in rev-vdW-DF2 too, in cells and meshes of their own, and each method has one cutoff for them and the slab. Atoms count as bonded within 1.22 times the sum of their covalent radii plus 0.1 Å, and hollows of different stacking aren't told apart.", "search": "The learned potential PET-MAD began 18 scans and 40 guesses with the bonds half made, and refined the lowest, which it also tried at 24 other places. Another learned potential climbed from 32 copies of the lowest tops. DFT tried 3 of the lowest paths, and a lower one may exist. Moves between sites and conformers are taken to be faster than the step. One calculator jumped between all these structures, which is the likely cause of any warning on its trajectory's energy.", "known_errors": ["Against 15 barriers of small molecules on Ru, Rh, Ir and NiAl, derived from measurements (three are those of functionals that match molecular beams, one of them RPBE), the mean absolute error was 0.41 eV (46% of the mean size) in rev-vdW-DF2, 0.50 (55%) in r²SCAN+rVV10, 0.35 (39%) in optB88-vdW and 0.16 (18%) in RPBE. On average rev-vdW-DF2 put the 7 from the gas 0.56 eV (77%) too low, the 5 splittings on the surface 0.29 eV (31%) too low and the 3 recombinations 0.28 eV (22%) too high. In rev-vdW-DF2, 29 differences between them of over 0.2 eV (0.87 on average) were 58% off, and 86% had the right sign. So rev-vdW-DF2 missed our pass mark (0.2 eV and 25%, with differences under 50% off and 85% right in sign). RPBE met it. Trends between faces are barely tested. No measured case had a halogen, a precursor or a large ligand, or was on Mo or a silicide.", "A random 162 steps were searched again on PET-MAD alone, about three times as hard and from another seed. In rev-vdW-DF2 its top was over 0.1 eV lower (about 14% of a typical barrier) in 24, and that much higher in 11. Only 10 of the lower ones were converged saddles that lead to the products, and those were at most 0.5 eV lower.", "As a test of the program alone, VASP made r²SCAN+rVV10 single points on the same structures for 1099 steps of smaller fragments without spin. Its barriers differed from our DFT code's by a mean 0.004 eV (0.6% of their mean size), and by at most 0.03."], "outcome": "The top is a saddle that was converged on DFT's forces, with a negative curvature along its mode. DFT relaxations from its two sides gave the structures before and after it. Those could stop at 0.05 eV/Å, so either may be a shelf and no true minimum.", "top_above_the_reactants_eV": {"rev-vdW-DF2": 0.11, "r²SCAN+rVV10": -0.03, "optB88-vdW": 0.1, "RPBE": 0.17, "range": "0.20 eV, 195% of their mean size (0.14 eV without RPBE)"}, "top_above_the_free_molecule_eV": {"rev-vdW-DF2": -0.27, "r²SCAN+rVV10": -0.42, "optB88-vdW": -0.27, "RPBE": 0.26, "range": "0.68 eV, 223% of their mean size (0.15 eV without RPBE)", "signs": "differ, but only by RPBE's"}, "reaction_energy_eV": {"rev-vdW-DF2": -1.76, "r²SCAN+rVV10": -1.95, "optB88-vdW": -1.74, "RPBE": -1.63, "range": "0.32 eV, 18% of their mean size (0.21 eV without RPBE)", "signs": "agree"}, "rates": {"about": "By transition-state theory, at kT/h over the highest in free energy of the top and the two sides, with no tunnelling, diffusion or count of equivalent paths. Where two fragments meet, a constant is per site, and is to be multiplied by both coverages. The adsorbate's atoms vibrate harmonically on a rigid slab, with imaginary modes and those under 50 cm⁻¹ raised to that, which understates the entropy of what is loosely bound.", "°C": [200, 300, 400], "forward": {"rev-vdW-DF2_zero_point_change_to_the_top_eV": -0.05, "rev-vdW-DF2_prefactor_over_the_top_at_300_°C_per_s": "5.3e+12", "log10_rate_constant_per_s": {"rev-vdW-DF2": [12.0, 12.2, 12.3], "r²SCAN+rVV10": [13.0, 13.1, 13.1], "optB88-vdW": [12.1, 12.2, 12.3], "RPBE": [11.3, 11.6, 11.8], "range": [1.7, 1.5, 1.3], "range_without_RPBE": [1.0, 0.9, 0.8]}}, "backward": {"rev-vdW-DF2_zero_point_change_to_the_top_eV": -0.07, "rev-vdW-DF2_prefactor_over_the_top_at_300_°C_per_s": "2.6e+13", "log10_rate_constant_per_s": {"rev-vdW-DF2": [-5.9, -2.4, 0.0], "r²SCAN+rVV10": [-6.8, -3.1, -0.5], "optB88-vdW": [-5.6, -2.2, 0.2], "RPBE": [-5.1, -1.8, 0.5], "range": [1.7, 1.3, 1.0], "range_without_RPBE": [1.2, 0.9, 0.7]}}, "from_the_gas": {"about": "Of an ideal gas that is trapped at every collision, and then either leaves or takes this step, on 15 sites a nm².", "collisions_per_site_and_s_at_10_Pa": [7100.0, 6500.0, 6000.0], "log10_chance_per_collision": {"rev-vdW-DF2": [-0.1, -0.2, -0.3], "r²SCAN+rVV10": [0.0, 0.0, 0.0], "optB88-vdW": [-0.1, -0.2, -0.3], "RPBE": [-5.0, -4.4, -4.0], "range": [5.0, 4.4, 4.0], "range_without_RPBE": [0.1, 0.2, 0.3]}}}, "in_rev-vdW-DF2": {"apart": {"HI*": "I to 1 Nb", "H*": "H to 1 Nb and 1 Si", "I*": "I to 1 Nb and 1 Si"}, "along_the_path": {"before": {"eV_against_the_top_on_the_structures_mesh": -0.07, "parting_I1–H2_Å": 1.67, "bonded": "I to 1 Nb"}, "top": {"eV_against_the_top_on_the_structures_mesh": 0.0, "parting_I1–H2_Å": 1.71, "bonded": "I to 1 Nb"}, "after": {"eV_against_the_top_on_the_structures_mesh": -1.13, "parting_I1–H2_Å": 3.06, "bonded": "I to 1 Nb and 1 Si; H to 1 Si"}}, "at_the_top": {"bonds_to_the_slab_Å": {"I1–Nb(s)": [2.99]}, "own_bonds_Å": {"I1–H2": 1.71}, "bader_charge_e": -0.03, "bader_charges_e": {"I1": 0.02, "H2": -0.05}, "work_function_eV": {"clean": 4.98, "with_it": 4.67}, "d_band_centre_of_the_bonded_atoms_when_clean_eV": 0.64, "largest_move_of_a_slab_atom_Å": 0.95, "wavenumbers_cm-1": "417i 31 59 75 317 1543", "structure_Å": "I1 0.00 0.00 2.06; H2 0.23 -1.68 1.84; Nb(s) -1.12 0.18 -0.70"}}, "notes": ["No barrier was sought between the gas and its adsorbed state."], "notes_on_the_results": {"doubts": ["The top moves an atom of the slab by 0.95 Å, so it doesn't simply lie on the face as that was cut."]}, "run_times": ["a search for a fragment's poses with the learned potential PET-MAD (89 atoms): 140 s on 16 vCPUs (AMD EPYC).", "a search for a step's saddles with the learned potential PET-MAD (89 atoms): 803 s on 16 vCPUs (AMD EPYC).", "rev-vdW-DF2 search for a saddle and its ends in our DFT code, with the learned potential PET-MAD choosing the steps (89 atoms): 858 s on 16 vCPUs (AMD EPYC).", "rev-vdW-DF2 relaxation of a slab in our DFT code (87 atoms): 33 s on 16 vCPUs (AMD EPYC).", "rev-vdW-DF2 single point on a slab in our DFT code, with a search for lower electronic states, 3 runs (87 to 89 atoms): 16 to 175 s each on 16 vCPUs (AMD EPYC).", "r²SCAN+rVV10 single point on a slab in our DFT code, with a search for lower electronic states, 2 runs (87 to 89 atoms): 89 to 137 s each on 16 vCPUs (AMD EPYC).", "optB88-vdW single point on a slab in our DFT code, with a search for lower electronic states, 2 runs (87 to 89 atoms): 48 to 71 s each on 16 vCPUs (AMD EPYC, Intel Xeon).", "RPBE single point on a slab in our DFT code, with a search for lower electronic states, 2 runs (87 to 89 atoms): 24 to 39 s each on 16 vCPUs (AMD EPYC).", "searches for saddles and their ends with a learned potential, and not DFT (89 atoms): 28 s on one shared H100.", "rev-vdW-DF2 force constants of an adsorbate by finite differences in our DFT code (89 atoms): 125 s on 16 vCPUs (AMD EPYC)."]}